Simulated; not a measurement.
{"formula": "SrMg3Sn2", "space_group": "C2/m", "property": "Mössbauer parameters", "of": {"nucleus": "119Sn"}, "method": {"name": "r²SCAN", "program": "dft", "known_error": "In our tests its isomer shifts missed 27 measured ones by 0.12 mm/s on average, and its splittings were typically a quarter off, and too large for tin(II)."}, "notes": ["The parameters are for atoms at rest. Velocities are for the γ ray of 23.87 keV. The splitting has the sign of eQVzz, for the excited level's tabulated quadrupole moment Q of −132 mb (Stone, IAEA, INDC(NDS)-0833, 2021). A site's number counts its element's sites in the structure's order.", "The isomer shift is against CaSnO₃ or SnO₂, from the density at the nucleus by a straight line that is fitted to the measured shifts of 27 sites. How well it ranks similar crystals hasn't been tested.", "Spin–orbit coupling is left out, which can move the gradients at and beside Sn. In our tests it moved some heavy elements' by next to nothing, and Bi's in Bi₂Se₃ by over half."], "structure": {"cell": {"a": 18.898, "b": 4.605, "c": 11.585, "beta": 104.32}, "sites": [["Sr", "2a", 0, 0, 0], ["Sr", "4i", 0.1556, 0, 0.7052], ["Mg", "2d", 0, 0.5, 0.5], ["Mg", "4i", 0.0419, 0, 0.3497], ["Mg", "4i", 0.2116, 0, 0.3882], ["Mg", "4i", 0.324, 0, 0.0268], ["Mg", "4i", 0.3775, 0, 0.7891], ["Sn", "4i", 0.1974, 0, 0.134], ["Sn", "4i", 0.3562, 0, 0.5297], ["Sn", "4i", 0.4655, 0, 0.2098]], "relaxed_in": "r²SCAN", "starting_structure": "a calculated one from the Alexandria database"}, "values": {"sites": {"Sn1": {"isomer_shift_mm_per_s": 1.82, "quadrupole_splitting_mm_per_s": 0.18, "Vzz_1e21_V_per_m2": -2.22, "asymmetry": 0.07, "Vzz_axis": "along b"}, "Sn2": {"isomer_shift_mm_per_s": 1.94, "quadrupole_splitting_mm_per_s": 0.31, "Vzz_1e21_V_per_m2": -3.67, "asymmetry": 0.24, "Vzz_axis": "along c (towards a neighbouring Mg)"}, "Sn3": {"isomer_shift_mm_per_s": 1.97, "quadrupole_splitting_mm_per_s": 0.35, "Vzz_1e21_V_per_m2": -3.96, "asymmetry": 0.65, "Vzz_axis": "at 25° to its shortest bond (to Mg)"}}, "mean_isomer_shift_mm_per_s": 1.91}, "ground_state": {"method": "r²SCAN", "program": "dft", "energy_above_hull_meV_per_atom": 35, "magnetic_order": "none"}, "notes_on_the_results": {"notes": ["At Sn2, a coarser mesh of k-points changes the quadrupole splitting by 0.02 mm/s.", "At Sn3, a coarser mesh of k-points changes the quadrupole splitting by 0.02 mm/s.", "By Löwdin's projections, Sn1's valence shell holds 1.61 s and 4.20 p electrons, of which the p orbital along the axis of Vzz holds 1.42 electrons, and the two across it 1.39 each on average; Sn2's valence shell holds 1.64 s and 4.14 p electrons, of which the p orbital along the axis of Vzz holds 1.40 electrons, and the two across it 1.37 each on average; Sn3's valence shell holds 1.56 s and 3.81 p electrons, of which the p orbital along the axis of Vzz holds 1.31 electrons, and the two across it 1.25 each on average. These counts move charge from anions to cations, so they compare only between sites with like neighbours, and to about 0.03 electron. In our tests an imbalance of under 0.2 electron followed the gradient poorly. In a few test crystals an s electron was worth about +3.6 mm/s of shift, and a p electron −0.4."]}, "run_times": {"this_property": ["r²SCAN single point with electric field gradients, 2 runs (18 atoms): 19 s (225 k-points) and 49 s (432 k-points) on 16 vCPUs.", "r²SCAN single point (18 atoms, 225 k-points): 38 s on 16 vCPUs (Intel Xeon).", "Together these used 28 vCPU-minutes."]}}